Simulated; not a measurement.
{"formula": "Co8Zn", "space_group": "I4/mmm", "property": "magnetic ground state among collinear orders", "method": {"name": "r²SCAN", "program": "dft", "known_error": "On metals of V to Ni other than oxides and halides in our tests, it told rightly whether a magnet has a net moment or is an antiferromagnet in 82 of 96, made strong magnets' net moments 14% too large on average, and gave moments to 13 of 22 that have no magnetic order. Its competing phases and elements may have used any of our builds. Put on one zero, their energies agreed within 0.13 meV per atom in nine of ten, but about one magnetic run in fifty ended in another state."}, "notes": ["The moments are spins alone, and a site's is that within a sphere whose radius is about 0.4 of its atom's shortest bond.", "A label such as Co1 counts that element's sites, in the structure's order.", "Moments that are too large can reverse the polarisation's sign, as they do in iron.", "r²SCAN puts the magnetic metals Cr, Fe and Co too low in energy beside many of their compounds, so one that has been made can seem unstable, most of all where that element is among its competing phases.", "In our tests r²SCAN made most magnetic metals' net moments too large, a few by over half. A weak moment can be several times too large, and even a large one may not be real."], "caution": "Some of these results are doubtful; see the notes after them.", "values": {"magnetic_order": "ferromagnetic", "kind_of_order_is_decided_in_this_method": true, "net_moment_μB_per_formula_unit": 14.28, "magnetisation_T": 1.67, "site_moments_μB": {"Co1": 1.91, "Co2": 1.89, "Zn": -0.06}, "spin_polarisation_at_fermi_level_percent": -61, "list_of_orders": [{"order": "parallel spins", "energy_meV_per_magnetic_atom": 0}, {"order": "spins opposed in all of the Co2–Co2 pairs at 2.42 Å, half of the Co1–Co1 pairs at 2.43 Å, half of the Co1–Co2 pairs at 2.46 Å and none of the Co1–Co1 pairs at 2.57 Å", "energy_meV_per_magnetic_atom": 189}, {"order": "spins opposed in none of the Co2–Co2 pairs at 2.42 Å, half of the Co1–Co1 pairs at 2.43 Å, none of the Co1–Co2 pairs at 2.46 Å and none of the Co1–Co1 pairs at 2.57 Å", "energy_meV_per_magnetic_atom": 202}]}, "structure": {"cell": {"a": 7.481, "c": 3.556}, "sites": [["Co", "8h", 0.3284, 0.3284, 0], ["Co", "8i", 0.3381, 0, 0], ["Zn", "2a", 0, 0, 0]], "relaxed_in": "r²SCAN", "starting_structure": "a calculated one from the Alexandria database"}, "ground_state": {"method": "r²SCAN", "program": "dft", "energy_above_hull_meV_per_atom": 32}, "notes_on_the_results": {"notes": ["By their coarse meshes of k-points, the list's energies can be several meV off.", "The polarisation is averaged over about 0.1 eV, and is negative since it favours the minority spin.", "This is the lowest state found from 12 collinear starts. The list's distances and energies, per Co, are from rougher runs with fewer k-points, on the structure relaxed from parallel spins. One opposed order ends in a cell of another shape, which differs from this one by a strain of up to 21%, and lies 106 meV per Co above this state. That isn't a coupling of the spins. An order that turns over less often, as with two layers up and two down, or unevenly, as with one spin in four, lies closer to parallel spins, at +179 meV per Co with the full k-points, but isn't counted as the best other state. The list leaves out further states, from +217 up."]}}